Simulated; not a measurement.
{"formula": "Zr4Si3Sb5", "space_group": "P-4m2", "property": "Mössbauer parameters", "of": {"nucleus": "121Sb"}, "method": {"name": "r²SCAN", "program": "dft", "known_error": "In our tests its isomer shifts missed 16 measured ones by 0.5 mm/s on average, and its quadrupole couplings missed 83 measured ones of various elements, three of them Sb's, by 10% in the median."}, "notes": ["The parameters are for atoms at rest. Velocities are for the γ ray of 37.13 keV. The coupling is eQVzz, for the ground level's tabulated quadrupole moment Q of −543 mb (Stone, IAEA, INDC(NDS)-0833, 2021). A site's number counts its element's sites in the structure's order.", "The isomer shift is against InSb, from the density at the nucleus by a straight line that is fitted to the measured shifts of 16 sites. In our tests that line put InSb itself at +0.47 mm/s, and not at zero. How well it ranks similar crystals hasn't been tested.", "Spin–orbit coupling is left out, which can move the gradients at and beside Sb. In our tests it moved some heavy elements' by next to nothing, and Bi's in Bi₂Se₃ by over half."], "caution": "Some of these results are doubtful; see the notes after them.", "structure": {"cell": {"a": 3.84, "c": 17.342}, "sites": [["Zr", "2g", 0, 0.5, 0.1215], ["Zr", "2g", 0, 0.5, 0.6282], ["Si", "1a", 0, 0, 0], ["Si", "1b", 0.5, 0.5, 0], ["Si", "1c", 0.5, 0.5, 0.5], ["Sb", "1d", 0, 0, 0.5], ["Sb", "2g", 0, 0.5, 0.3019], ["Sb", "2g", 0, 0.5, 0.8108]], "relaxed_in": "r²SCAN", "starting_structure": "a calculated one from the Materials Project"}, "values": {"sites": {"Sb1": {"isomer_shift_mm_per_s": 1.26, "quadrupole_coupling_mm_per_s": 12.23, "Vzz_1e21_V_per_m2": -27.9, "asymmetry": 0, "Vzz_axis": "along c"}, "Sb2": {"isomer_shift_mm_per_s": 0.46, "quadrupole_coupling_mm_per_s": -1.86, "Vzz_1e21_V_per_m2": 4.25, "asymmetry": 0.09, "Vzz_axis": "along c (towards a neighbouring Zr)"}, "Sb3": {"isomer_shift_mm_per_s": 0.2, "quadrupole_coupling_mm_per_s": -4.76, "Vzz_1e21_V_per_m2": 10.9, "asymmetry": 0.02, "Vzz_axis": "along c (towards a neighbouring Zr)"}}, "mean_isomer_shift_mm_per_s": 0.52}, "ground_state": {"method": "r²SCAN", "program": "dft", "energy_above_hull_meV_per_atom": 27, "magnetic_order": "none"}, "notes_on_the_results": {"notes": ["At Sb2, a coarser mesh of k-points changes the quadrupole coupling by 0.13 mm/s.", "By Löwdin's projections, Sb1's valence shell holds 1.45 s and 3.35 p electrons, of which the p orbital along the axis of Vzz holds 1.32 electrons, and the two across it 1.01 each on average; Sb2's valence shell holds 1.60 s and 3.51 p electrons, of which the p orbital along the axis of Vzz holds 1.16 electrons, and the two across it 1.17 each on average; Sb3's valence shell holds 1.60 s and 3.46 p electrons, of which the p orbital along the axis of Vzz holds 1.11 electrons, and the two across it 1.18 each on average. These counts move charge from anions to cations, so they compare only between sites with like neighbours, and to about 0.03 electron. In our tests such counts followed large changes of a gradient, but not always those of about 10%. In a few test crystals an s electron was worth about −19 mm/s of shift, and a p electron +1."]}, "run_times": {"this_property": ["r²SCAN single point with electric field gradients (12 atoms, 864 k-points): 17 s on 16 vCPUs (AMD EPYC).", "r²SCAN single point with electric field gradients (12 atoms, 324 k-points): 27 s on 4 vCPUs (AMD EPYC).", "r²SCAN single point (12 atoms, 324 k-points): 42 s on 4 vCPUs (AMD EPYC).", "Together these used 9.1 vCPU-minutes."]}}